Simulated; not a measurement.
{"material": "amorphous SiO₂/largely crystalline HfO₂ with an oxide layer of 75% Ba and 25% Ga", "family": "dipole layers between amorphous silica and largely crystalline hafnia", "design": {"dopant": "Ba", "codopant": "Ga", "share": 25}, "added_cations_1e14_per_cm2": {"Ba": 5.44, "Ga": 1.81}, "method": "Learned potentials made this structure. NEP89 quenched the two films, and PET-MAD relaxed them, and then, with every mass set to 25 u, melted the middle of the stack at 5000 K, held it at 3200 K for 4.5 ps, cooled it to 1400 K in 9 ps and then to 100 K, and relaxed it. r²SCAN at 500 eV (PAW, Γ point, dipole correction) then relaxed it for up to 12 steps, towards 0.12 eV/Å. Atoms tagged 0 stayed where the potentials put them, and those tagged 2 moved as one body. The undoped stacks' and crystalline oxides' values were calculated beforehand in the DFT code, with the same PAW files. A threshold shift is the vacuum step of a blank, which is the same stack with a layer of HfO₂, less this stack's.", "check_against_measurements": "This method missed its check: for six elements, differences between mean shifts were 0.32 V off, where 0.25 was allowed and predicting no change gives 0.44. That supports a large change's direction, and not its size. The other quantities are unchecked. No measured shift was compared for Ba. No measured shift was compared for Ga.", "limits": "There is no silicon channel, gate metal or fixed charge, and the layer was put at the interface by hand. The potentials have no explicit long-range electrostatics. PET-MAD's energies favour large dipoles more than r²SCAN's do, so it probably exaggerates differences between layers. The slab's free faces can set its gap. The melt's height is fixed by an assumed volume for each oxide, which the added thickness mostly repeats.", "note": "This is one small glass. Its step scatters from glass to glass by 0.6 to 1.2 V, depending on the layer, so only the mean of many is a prediction. A state's shares are as the DFT code divides it among the atoms, and another division would give other shares.", "zero_of_the_shifts": "The blank only adds HfO₂ to HfO₂, which should shift nothing, yet its vacuum step lies 0.26 ± 0.05 V from that of the stack with no layer, for an unknown cause. So the zero of these shifts is unsure by about that much, and those from the blank were mostly more negative than the measured ones.", "threshold_shift_of_all_cells_V": {"mean": -0.986, "standard_error": 0.088, "cells": 128, "mean_from_the_stack_with_no_layer": -0.721}, "r2SCAN": {"vacuum_step_hafnia_less_silica_eV": -0.506, "slab_gap_eV": 3.806, "highest_filled_state_shares": {"O": 0.94, "Si": 0.04, "Hf": 0.0, "Ba": 0.02, "Ga": 0.0}, "lowest_empty_state_shares": {"O": 0.53, "Si": 0.02, "Hf": 0.38, "Ba": 0.05, "Ga": 0.02}, "threshold_shift_V": 0.052, "largest_force_left_eV_per_angstrom": 0.118, "dopants": {"Ba": {"effective_coordination_number": 5.59, "oxygen_bond_angstrom": 2.712, "share_of_its_oxygens_on_Si": 0.74, "share_of_its_oxygens_on_Hf": 0.45}, "Ga": {"effective_coordination_number": 4.26, "oxygen_bond_angstrom": 1.861, "share_of_its_oxygens_on_Si": 0.56, "share_of_its_oxygens_on_Hf": 0.44}}, "Si_O_Si_bridges": 39, "oxygens_on_one_Si": 18, "O_O_bonds": 0}, "structure_from_the_learned_potentials": {"cell_angstrom": [10.5, 10.5, 30.0], "elements": "O O Si Si Si O O O Si O O Si O O Si O Si O Si Si O O O O O Si O Si O O O O Si O Si Si O O Si O O O O Si O O O O O O Si O O Si O O O O O O Si O Si O Si Si O O O Si Si O O O O O O O Hf O O Hf O Hf O Hf Hf O Hf O Hf Hf O O Hf O O O Hf O O O O O O Hf O O Hf O O Hf O O Hf O Hf O Hf O Hf Hf Hf O Hf O Hf O O O Hf O O O O O O O O O Hf O O Hf O Ba O O Ga O O Ba Ba Ba Ba O O O Ga Ba O", "tags": "11100011100110011011101000011110000000100010011110101111001111101011100022111121112122111221121122212221122111211111211112212211121212112211111211111111111111111", "positions_angstrom": [[3.915, 9.76, 10.536], [2.153, 1.592, 10.638], [1.538, 4.91, 11.459], [5.177, 0.056, 7.07], [10.236, 8.836, 7.456], [8.065, 0.122, 8.769], [2.892, 3.855, 9.198], [0.838, 5.611, 12.778], [7.042, 10.329, 15.222], [1.141, 4.42, 7.849], [4.697, 5.555, 5.889], [1.42, 10.404, 13.585], [6.916, 6.376, 15.05], [2.021, 5.082, 5.485], [1.091, 3.98, 6.283], [0.28, 6.009, 15.353], [3.765, 8.987, 11.945], [6.965, 6.523, 7.033], [9.233, 10.261, 9.898], [4.327, 5.984, 11.822], [1.422, 5.884, 10.088], [5.476, 10.496, 8.633], [7.892, 6.764, 9.424], [4.266, 1.364, 6.671], [8.49, 2.088, 7.04], [3.159, 6.142, 6.015], [2.283, 10.496, 5.699], [4.999, 0.374, 10.097], [0.231, 9.484, 14.103], [0.678, 3.507, 11.32], [3.499, 7.383, 11.728], [9.384, 10.019, 6.66], [2.674, 8.983, 6.213], [4.204, 9.258, 6.79], [2.622, 1.268, 6.683], [8.585, 3.684, 6.696], [8.774, 4.814, 7.877], [2.877, 6.382, 7.602], [2.861, 2.224, 9.336], [6.706, 0.15, 6.464], [2.934, 7.616, 5.331], [1.292, 8.655, 7.045], [8.649, 9.661, 11.244], [8.154, 0.487, 7.191], [1.854, 2.555, 6.105], [7.076, 7.673, 11.802], [3.155, 4.835, 11.709], [5.027, 9.182, 12.888], [4.979, 5.878, 13.299], [9.471, 7.399, 7.263], [5.929, 5.224, 14.462], [7.084, 4.106, 6.106], [5.504, 5.89, 10.712], [0.727, 1.857, 11.263], [6.21, 0.534, 11.135], [2.362, 4.604, 14.583], [10.009, 3.853, 5.85], [5.543, 4.683, 8.253], [3.533, 2.725, 16.125], [7.88, 5.102, 11.473], [7.136, 6.369, 10.855], [6.615, 3.82, 14.225], [0.747, 4.837, 14.314], [2.164, 1.002, 8.243], [3.303, 4.28, 15.865], [2.068, 5.464, 8.666], [10.004, 1.214, 10.374], [4.402, 1.87, 9.775], [0.759, 1.175, 12.742], [8.352, 6.4, 7.895], [6.032, 5.204, 6.779], [10.206, 9.215, 9.036], [9.33, 3.352, 23.024], [1.824, 10.212, 22.405], [7.556, 1.072, 20.886], [4.888, 3.857, 19.516], [5.577, 0.607, 15.186], [3.845, 9.311, 17.029], [3.266, 8.612, 22.854], [4.895, 1.671, 21.143], [7.604, 4.453, 20.952], [7.4, 7.189, 16.855], [9.908, 8.696, 24.669], [5.934, 3.644, 21.885], [1.855, 1.617, 24.33], [3.036, 1.576, 22.667], [8.818, 8.549, 19.422], [4.984, 5.753, 21.745], [3.929, 0.659, 16.186], [4.084, 3.394, 22.82], [8.641, 1.433, 22.82], [0.802, 0.02, 20.616], [7.594, 8.937, 20.965], [6.765, 4.768, 23.565], [5.981, 10.484, 21.72], [7.088, 7.594, 18.859], [9.721, 7.046, 22.783], [7.167, 7.759, 24.595], [5.892, 6.632, 23.644], [9.748, 6.716, 19.23], [9.835, 10.187, 22.529], [1.459, 3.568, 22.531], [1.936, 8.664, 24.484], [6.798, 2.26, 22.943], [7.572, 9.97, 13.719], [0.581, 6.938, 24.244], [1.678, 6.828, 22.545], [2.248, 1.695, 20.818], [3.404, 5.218, 19.002], [2.369, 5.153, 20.767], [1.847, 5.043, 24.553], [3.905, 2.087, 19.448], [0.138, 4.334, 18.761], [4.752, 1.234, 17.944], [5.902, 7.469, 20.6], [1.903, 6.886, 18.895], [8.674, 5.256, 22.785], [2.046, 10.247, 19.079], [0.985, 3.5, 20.419], [9.229, 7.914, 17.122], [0.872, 6.792, 20.662], [2.978, 5.188, 22.845], [0.466, 3.4, 24.225], [2.78, 8.23, 20.932], [8.337, 8.555, 23.19], [9.85, 1.435, 24.512], [3.386, 8.712, 18.949], [10.175, 5.066, 21.151], [7.814, 5.327, 17.602], [7.334, 10.349, 23.188], [0.466, 6.661, 17.297], [9.871, 5.226, 24.565], [10.205, 1.83, 20.718], [5.351, 8.404, 22.407], [7.361, 6.853, 22.145], [0.052, 8.635, 20.57], [3.896, 6.779, 23.905], [4.262, 0.036, 23.092], [8.098, 0.929, 15.783], [2.425, 3.323, 18.94], [8.75, 4.736, 19.255], [4.559, 6.88, 19.084], [6.889, 8.999, 16.131], [0.642, 10.285, 24.118], [8.339, 2.852, 18.588], [6.653, 3.373, 9.822], [4.773, 5.03, 15.673], [1.382, 8.181, 16.724], [6.804, 9.509, 12.105], [9.529, 10.407, 18.985], [2.387, 9.485, 12.65], [8.47, 2.356, 13.33], [3.211, 7.697, 15.03], [9.291, 7.603, 13.184], [10.481, 10.395, 16.497], [2.318, 0.343, 14.893], [2.695, 5.24, 17.06], [10.331, 3.57, 14.318], [8.694, 1.448, 19.587], [6.602, 2.955, 16.767], [5.036, 9.35, 20.049]]}, "structure_after_r2SCAN": {"cell_angstrom": [10.5, 10.5, 30.0], "elements": "O O Si Si Si O O O Si O O Si O O Si O Si O Si Si O O O O O Si O Si O O O O Si O Si Si O O Si O O O O Si O O O O O O Si O O Si O O O O O O Si O Si O Si Si O O O Si Si O O O O O O O Hf O O Hf O Hf O Hf Hf O Hf O Hf Hf O O Hf O O O Hf O O O O O O Hf O O Hf O O Hf O O Hf O Hf O Hf O Hf Hf Hf O Hf O Hf O O O Hf O O O O O O O O O Hf O O Hf O Ba O O Ga O O Ba Ba Ba Ba O O O Ga Ba O", "tags": "11100011100110011011101000011110000000100010011110101111001111101011100022111121112122111221121122212221122111211111211112212211121212112211111211111111111111111", "positions_angstrom": [[3.836, 9.884, 10.506], [2.132, 1.723, 10.636], [1.454, 5.032, 11.431], [5.177, 0.056, 7.07], [10.236, 8.836, 7.456], [8.065, 0.122, 8.769], [2.896, 3.92, 9.192], [0.723, 5.768, 12.71], [6.944, 10.619, 15.166], [1.141, 4.42, 7.849], [4.697, 5.555, 5.889], [1.361, 10.611, 13.564], [6.801, 6.758, 14.981], [2.021, 5.082, 5.485], [1.091, 3.98, 6.283], [0.186, 6.284, 15.282], [3.678, 9.118, 11.916], [6.965, 6.523, 7.033], [9.245, 10.292, 9.887], [4.231, 6.138, 11.779], [1.369, 5.95, 10.035], [5.476, 10.496, 8.633], [7.88, 6.761, 9.421], [4.266, 1.364, 6.671], [8.49, 2.088, 7.04], [3.159, 6.142, 6.015], [2.283, 10.496, 5.699], [4.971, 0.44, 10.067], [0.177, 9.714, 14.122], [0.595, 3.625, 11.265], [3.381, 7.526, 11.676], [9.384, 10.019, 6.66], [2.674, 8.983, 6.213], [4.204, 9.258, 6.79], [2.622, 1.268, 6.683], [8.585, 3.684, 6.696], [8.774, 4.814, 7.877], [2.877, 6.382, 7.602], [2.853, 2.285, 9.315], [6.706, 0.15, 6.464], [2.934, 7.616, 5.331], [1.292, 8.655, 7.045], [8.663, 9.736, 11.25], [8.154, 0.487, 7.191], [1.854, 2.555, 6.105], [7.062, 7.761, 11.767], [3.07, 4.971, 11.698], [4.958, 9.276, 12.844], [4.893, 6.088, 13.252], [9.471, 7.399, 7.263], [5.866, 5.543, 14.44], [7.084, 4.106, 6.106], [5.414, 6.047, 10.674], [0.679, 1.974, 11.204], [6.175, 0.607, 11.108], [2.312, 4.935, 14.534], [10.009, 3.853, 5.85], [5.543, 4.683, 8.253], [3.464, 3.059, 16.073], [7.727, 5.124, 11.47], [7.064, 6.437, 10.843], [6.602, 4.156, 14.266], [0.687, 5.088, 14.283], [2.164, 1.002, 8.243], [3.236, 4.613, 15.824], [2.068, 5.464, 8.666], [10.011, 1.271, 10.289], [4.396, 1.931, 9.715], [0.684, 1.347, 12.699], [8.352, 6.4, 7.895], [6.032, 5.204, 6.779], [10.206, 9.215, 9.036], [9.132, 3.718, 22.969], [1.626, 10.579, 22.35], [7.352, 1.431, 20.83], [4.725, 4.211, 19.471], [5.48, 0.906, 15.1], [3.729, 9.661, 16.988], [3.069, 8.979, 22.799], [4.694, 2.029, 21.099], [7.407, 4.823, 20.902], [7.273, 7.525, 16.816], [9.711, 9.063, 24.614], [5.744, 4.01, 21.844], [1.657, 1.984, 24.275], [2.838, 1.943, 22.612], [8.642, 8.909, 19.393], [4.787, 6.126, 21.692], [3.847, 0.977, 16.125], [3.886, 3.761, 22.765], [8.444, 1.8, 22.764], [0.62, 0.377, 20.557], [7.413, 9.299, 20.908], [6.568, 5.135, 23.51], [5.777, 10.848, 21.677], [6.943, 7.891, 18.822], [9.523, 7.413, 22.728], [6.97, 8.126, 24.54], [5.694, 6.999, 23.588], [9.567, 7.076, 19.185], [9.637, 10.554, 22.474], [1.262, 3.935, 22.476], [1.738, 9.031, 24.429], [6.604, 2.625, 22.892], [7.474, 10.14, 13.698], [0.383, 7.305, 24.189], [1.48, 7.194, 22.49], [2.058, 2.051, 20.752], [3.241, 5.569, 18.966], [2.18, 5.509, 20.717], [1.65, 5.41, 24.498], [3.741, 2.446, 19.395], [-0.038, 4.689, 18.705], [4.597, 1.579, 17.904], [5.722, 7.83, 20.545], [1.728, 7.203, 18.842], [8.477, 5.622, 22.73], [1.847, 10.588, 19.008], [0.804, 3.858, 20.36], [9.114, 8.225, 17.015], [0.685, 7.143, 20.6], [2.78, 5.555, 22.79], [0.269, 3.767, 24.17], [2.594, 8.604, 20.874], [8.14, 8.922, 23.135], [9.653, 1.802, 24.457], [3.22, 9.062, 18.896], [9.986, 5.422, 21.089], [7.694, 5.658, 17.509], [7.136, 10.716, 23.133], [0.32, 6.98, 17.226], [9.673, 5.593, 24.51], [10.015, 2.19, 20.667], [5.154, 8.77, 22.352], [7.162, 7.225, 22.094], [-0.125, 8.994, 20.522], [3.699, 7.146, 23.85], [4.065, 0.403, 23.037], [8.004, 1.238, 15.676], [2.263, 3.681, 18.887], [8.565, 5.108, 19.205], [4.381, 7.243, 19.032], [6.75, 9.361, 16.168], [0.445, 10.652, 24.063], [8.169, 3.224, 18.582], [6.684, 3.397, 9.809], [4.711, 5.361, 15.655], [1.29, 8.466, 16.668], [6.752, 9.596, 12.086], [9.34, 10.761, 18.932], [2.327, 9.656, 12.652], [8.416, 2.677, 13.311], [3.19, 7.985, 15.036], [9.231, 7.835, 13.264], [10.416, 10.715, 16.477], [2.26, 0.622, 14.834], [2.61, 5.571, 17.006], [10.312, 3.792, 14.355], [8.509, 1.799, 19.546], [6.489, 3.249, 16.734], [4.858, 9.711, 19.978]]}, "run_times": ["melt and quench of 2 cells with the learned potential PET-MAD, 64 runs (161 atoms): 2,061 to 5,702 s each on 4 vCPUs (AMD EPYC, Intel Xeon).", "r²SCAN relaxation, 128 runs (161 atoms): 118 to 1,322 s each on 16 vCPUs (AMD EPYC, Intel Xeon).", "HSE06 single point, 4 runs (161 atoms): 533 to 965 s each on 16 vCPUs (AMD EPYC, Intel Xeon)."]}